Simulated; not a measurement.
{"property": "migration barrier of a dopant or an impurity", "host": "SnO", "host_structure": "tetragonal", "guest": "Zn", "defect": "interstitial Zn", "charge": 2, "unpaired_electrons": 0, "choice_of_charge": "A rough first look in r²SCAN tried the charges +2 and 0. This one was taken as the lowest of those over part of the gap. It needn't be the stable one at a given Fermi level.", "definition": "The highest point of the lowest path that was found on which the guest can travel without end in at least one direction, counted from the defect's lowest form (a form is a relaxed local minimum), at a fixed charge and spin. As for diffusion in equilibrium, the path needn't pass through that form, though a guest that starts there has to get out of it first. The guest may take a host atom's site while that atom stays beside it (within 3.3 Å for the lowest form, unless the path has a lower one, and about 4.7 Å on the way, or 0.3 Å more in the larger cell). It leaves out the energy to form the defect, and any trapping at others.", "method": "Plane-wave PAW DFT in our DFT code, on the host's r²SCAN lattice, with the supercell fixed and all atoms free. Forms were relaxed from many starts and joined by climbing-image elastic bands, in r²SCAN at 420 eV, in 64 sites with one mean-value k-point. The search then went on from its low forms and hops in 216 sites with one mean-value k-point. In all it took 115 relaxations and 97 bands in r²SCAN. r²SCAN's barrier is from single points on the deciding structures, at 520 eV with 2×2×2 k-points. HSE06's adds to each of those the change from r²SCAN to HSE06 in the 64-site cell, where both relaxed the forms and the bands. HSE06 had no search of its own. The barrier has no spin polarisation. Single points at 420 eV, with the searches' k-points, then tested the lowest form and the highest saddle against r²SCAN's triplet and, if that lay under 2.5 eV above, against a start with opposite spins. Warnings about magnetism can come from those. A charged cell has a uniform background, and no correction, which would nearly cancel in a barrier. There is no zero-point, thermal, spin–orbit or added dispersion term.", "known_errors": "Against measured barriers of interstitials, r²SCAN missed 13 in covalent semiconductors, mostly silicon, by 0.11 eV on average (at worst 0.75 too low); 5 of H, Li and He in TiO₂, SnO₂ and In₂O₃ by 0.42 eV on average (at worst 1.15 too low); and 10 loosely measured ones, most in nitrides, by 0.43 eV on average (at worst 1.15 too low). HSE06 did about as well. None was of a halogen or in HfO₂, ZrO₂ or Al₂O₃, and a measured barrier can include trapping or be along a harder direction. The search can miss a lower form or path. A second one, with other random starts and twice the effort, moved 3 of 97 barriers by over 0.1 eV. VASP, on the same structures, came within 0.02 eV of 18 r²SCAN barriers of closed-shell defects in hosts with a gap, on average, and 0.11 at worst.", "migration_barrier_eV": {"r2SCAN": 0.65, "HSE06": 0.61}, "r2SCAN_barrier_is_for_travel": "within the (0 0 1) plane", "directions": {"about": "These are r²SCAN's as relaxed, and those by extent count from form A. Directions and planes are in the conventional cell, and stand for their equivalents, which together may span more dimensions than one path does. All but the lowest had a lighter search, and so are upper bounds.", "r2SCAN_barriers_by_extent_of_travel_eV": {"within the (0 0 1) plane": 0.65, "in all three dimensions": 1.34}}, "path": {"about": "Structures and energies here are r²SCAN's as relaxed, before the final single points, and energies count from form A. A letter stands for all of a form's copies by symmetry, and a hop may be taken either way. Up to five of the lowest forms are listed, with those on the path. Other atoms than those named may lie well off their sites.", "forms": {"A": {"r2SCAN_energy_eV": 0.0, "is": "Zn between the sites. Nearest to the guest are 4 Sn at 2.55 to 2.56 Å and 2 O at 3.07 Å."}, "B": {"r2SCAN_energy_eV": 0.19, "is": "Zn between the sites. Nearest to the guest are 1 O at 2.02 Å."}, "C": {"r2SCAN_energy_eV": 0.45, "is": "Zn between the sites. Nearest to the guest are 2 O at 2.00 Å."}, "D": {"r2SCAN_energy_eV": 0.47, "is": "Zn between the sites. Nearest to the guest are 2 O at 2.00 to 2.02 Å and 1 Sn at 2.48 Å."}, "E": {"r2SCAN_energy_eV": 0.5, "is": "Zn between the sites. Nearest to the guest are 3 O at 2.02 to 2.15 Å."}}, "hops": [{"hop": 1, "between": ["B", "A"], "largest_moves": "O by 0.8 Å", "r2SCAN_energies_along_it_eV": [0.19, 0.24, 0.16, 0.04, 0.0]}, {"hop": 2, "between": ["B", "D"], "largest_moves": "Zn by 2.0 Å", "r2SCAN_energies_along_it_eV": [0.19, 0.28, 0.56, 0.65, 0.59, 0.47], "is_the_highest": true}], "a_sequence_of_hops_that_repeats": [1, 2, 2, 1], "at_the_highest_saddle": "Nearest to the guest are 1 O at 1.91 Å."}, "r2SCAN_as_relaxed_by_sites_in_the_supercell_eV": {"64": 0.58, "216": 0.65, "64, for the larger cell's form and saddle": 0.58}, "structures": {"about": "The cells are the host's r²SCAN ones. The atoms are those within 4.5 Å of the guest, in Å from it, as r²SCAN relaxed them. The saddle needn't lie beside the lowest form.", "space_group": "P4/nmm (129)", "conventional_cell_ang": [[3.808, 0.0, 0.0], [0.0, 3.808, 0.0], [0.0, 0.0, 4.94]], "supercell_ang": [[-11.423, 11.423, 0.0], [-11.423, -11.423, 0.0], [11.423, 0.0, 14.819]], "lowest_form": ["Zn 0.00 0.00 0.00", "Sn 0.00 1.80 1.81", "Sn 1.81 0.00 -1.81", "Sn -1.81 0.00 -1.81", "Sn 0.00 -1.81 1.81", "O 0.00 0.00 -3.07", "O 0.00 0.00 3.07", "O 1.87 1.92 -2.72", "O -1.92 1.87 2.72", "O -1.87 1.91 -2.72", "O 1.92 1.87 2.72", "O 1.87 -1.92 -2.72", "O -1.92 -1.87 2.72", "O -1.87 -1.92 -2.72", "O 1.92 -1.87 2.72", "Sn 0.00 2.04 -3.95", "Sn 2.04 0.00 3.94", "Sn -2.04 0.00 3.94", "Sn 0.00 -2.04 -3.94", "Sn 3.78 1.87 1.43", "Sn -1.88 3.78 -1.43", "Sn 1.87 3.78 -1.43", "Sn -3.78 1.87 1.43", "Sn 3.78 -1.88 1.43", "Sn -3.78 -1.88 1.43", "Sn -1.88 -3.79 -1.43", "Sn 1.87 -3.79 -1.43"], "highest_saddle": ["Zn 0.00 0.00 0.00", "O 0.00 -0.99 -1.63", "Sn 0.00 0.50 2.40", "Sn -2.21 -1.38 -0.94", "Sn 2.21 -1.38 -0.94", "O 0.00 2.21 -2.04", "O -2.11 0.46 -2.17", "O 2.11 0.46 -2.17", "Sn -1.96 2.32 -0.93", "Sn 1.96 2.32 -0.93", "Sn 0.00 0.45 -3.23", "O 0.00 -1.36 3.33", "O -1.95 0.51 3.16", "O 1.95 0.51 3.16", "Sn 0.00 -3.20 1.95", "O 0.00 2.38 3.21", "O -1.87 -3.16 -2.03", "O 1.88 -3.16 -2.03", "Sn -3.84 0.53 1.93", "Sn 3.85 0.53 1.93"]}, "warnings_in_any_run_including_those_set_aside": {"cutoff_below_recommended": "The cutoff of 420 eV is below the recommended 500 eV.", "neb_end_point": "The first end point is at least 0.070 eV higher than another geometry on the same side of the energy maximum, so the barrier from this end point is underestimated.", "barrier_in_doubt": "The path is highest at an end point, so it has no barrier, to the accuracy of force_tolerance.", "lost_moment": "An atom or the cell lost its initial magnetic moment."}, "run_times": ["a first look at one charge, with several r²SCAN relaxations side by side, in our DFT code (65 atoms): 143 s on 16 vCPUs (AMD EPYC).", "a stretch of the search, which is many r²SCAN relaxations and elastic bands, in our DFT code, 4 runs (65 to 217 atoms): 441 to 6,370 s each on 16 vCPUs (AMD EPYC).", "r²SCAN single point, in our DFT code, 2 runs (65 atoms): 21 to 24 s each on 16 vCPUs (AMD EPYC).", "r²SCAN single point, at the higher cutoff and on the finer mesh, in our DFT code, 5 runs (217 atoms): 294 to 357 s each on 16 vCPUs (AMD EPYC).", "relaxations in r²SCAN and then in HSE06, in our DFT code, 2 runs (65 atoms): 58 to 71 s each on 16 vCPUs (AMD EPYC).", "elastic bands in r²SCAN and then in HSE06, with their ends' relaxations, in our DFT code, 3 runs (65 atoms): 338 to 475 s each on 16 vCPUs (AMD EPYC).", "HSE06 single point, in our DFT code (65 atoms): 57 s on 16 vCPUs (AMD EPYC).", "r²SCAN single points that test a closed shell against spin-polarised states, in our DFT code (217 atoms): 682 s on 16 vCPUs (AMD EPYC).", "r²SCAN and HSE06 single points that test a closed shell against spin-polarised states, in our DFT code, 2 runs (65 atoms): 364 to 393 s each on 16 vCPUs (AMD EPYC)."]}